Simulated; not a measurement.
{"step": "Ru(tmm)(CO)2* → Ru(tmm)(CO)* + CO*", "abbreviations": {"tmm": "trimethylenemethane, C4H6"}, "face": "RuAl(100)", "about": "Part of a network of reactions for the thermal atomic layer deposition of RuAl on itself. The slab was cut from the crystal at rev-vdW-DF2's lattice (a = 2.993 Å), and is 8.8 Å thick, with its lowest 57% of atoms held and Al outermost. In rev-vdW-DF2 it had the lowest surface energy of 8 endings of 5 low-index faces that aren't polar, each in its smallest cell, at chemical potentials midway between those of the film's equilibria with its two neighbouring solids. In rev-vdW-DF2's tests of this slab with Cl, CO and an adatom, a finer k-mesh than the energies' moved an energy of adsorption by up to 0.02 eV (0.9%), a wider cell (where the site was the same) by 0.02 eV (0.9%), and more held layers by 0.02 eV (1.2%), where the percentages are of those energies' mean size.", "method": "Plane-wave PAW DFT in our DFT code. rev-vdW-DF2 made the structures and vibrations, from starts that learned potentials proposed, and r²SCAN+rVV10, optB88-vdW and RPBE are single points on those structures. optB88-vdW is close kin to rev-vdW-DF2, so their agreement shows little, and RPBE has no dispersion, so it binds large fragments too weakly. A star marks what is adsorbed. Each fragment is alone in its cell on a clean face, where a film that grows is crowded and rough. Energies are electronic, with no zero-point energy unless they say so. The slab is Al48Ru36, with its lowest 48 atoms held, in a cell of 1.07 nm² by 25 Å, with a dipole correction. Its k-mesh is 2×2 shifted for structures and 3×3 for energies, which are extrapolated from a Gaussian smearing of 0.2 eV. Each energy had a search for lower electronic states. rev-vdW-DF2's also tested for a magnet, and the other methods have spin only where it found one. Wavenumbers are with the slab held still, so by the reduced mass the stretch of a bond to one of its atoms is too low, by up to about half where that atom is much the lighter. Reactants and products are each at their lowest found, and apart, from runs that aren't among those timed here. Atoms count as bonded within 1.22 times the sum of their covalent radii plus 0.1 Å, and hollows of different stacking aren't told apart.", "search": "The learned potential PET-MAD began 18 scans and 40 guesses with the bonds half made, and refined the lowest, which it also tried at 24 other places. Another learned potential climbed from 32 copies of the lowest tops. A second search began from a low pose of Ru(tmm)(CO)2* that DFT had relaxed, and DFT also tried pulling that apart. DFT tried 1 of the lowest paths, and a lower one may exist. Moves between sites and conformers are taken to be faster than the step. One calculator jumped between all these structures, which is the likely cause of any warning on its trajectory's energy.", "known_errors": ["Against 15 barriers of small molecules on Ru, Rh, Ir and NiAl, derived from measurements (three are those of functionals that match molecular beams, one of them RPBE), the mean absolute error was 0.41 eV (46% of the mean size) in rev-vdW-DF2, 0.50 (55%) in r²SCAN+rVV10, 0.35 (39%) in optB88-vdW and 0.16 (18%) in RPBE. On average rev-vdW-DF2 put the 7 from the gas 0.56 eV (77%) too low, the 5 splittings on the surface 0.29 eV (31%) too low and the 3 recombinations 0.28 eV (22%) too high. In rev-vdW-DF2, 29 differences between them of over 0.2 eV (0.87 on average) were 58% off, and 86% had the right sign. So rev-vdW-DF2 missed our pass mark (0.2 eV and 25%, with differences under 50% off and 85% right in sign). RPBE met it. Trends between faces are barely tested. No measured case had a halogen, a precursor or a large ligand, or was on Mo or a silicide.", "In all 26 whole reactions that were checked against tabulated enthalpies (of metal halides, carbonyls and RuO₄), all four methods put the way from the gaseous precursor to the film too far uphill, by a mean 1.6 to 1.9 eV a molecule (47% to 57% of the mean size). Their spread doesn't show this error, and how it's shared among the steps is unknown.", "A random 162 steps were searched again on PET-MAD alone, about three times as hard and from another seed. In rev-vdW-DF2 its top was over 0.1 eV lower (about 14% of a typical barrier) in 24, and that much higher in 11. Only 10 of the lower ones were converged saddles that lead to the products, and those were at most 0.5 eV lower.", "As a test of the program alone, VASP made r²SCAN+rVV10 single points on the same structures for 1099 steps of smaller fragments without spin. Its barriers differed from our DFT code's by a mean 0.004 eV (0.6% of their mean size), and by at most 0.03."], "outcome": "The top is a saddle that was converged on DFT's forces, with a negative curvature along its mode. DFT relaxations from its two sides gave the structures before and after it. Those could stop at 0.05 eV/Å, so either may be a shelf and no true minimum.", "top_above_the_reactants_eV": {"rev-vdW-DF2": 1.44, "r²SCAN+rVV10": 1.43, "optB88-vdW": 1.34, "RPBE": 1.56, "range": "0.22 eV, 15% of their mean size (0.10 eV without RPBE)"}, "reaction_energy_eV": {"rev-vdW-DF2": 1.07, "r²SCAN+rVV10": 1.0, "optB88-vdW": 1.14, "RPBE": 0.96, "range": "0.18 eV, 17% of their mean size (0.14 eV without RPBE)", "signs": "agree"}, "rates": {"about": "By transition-state theory, at kT/h over the highest in free energy of the top and the two sides, with no tunnelling, diffusion or count of equivalent paths. Where two fragments meet, a constant is per site, and is to be multiplied by both coverages. The adsorbate's atoms vibrate harmonically on a rigid slab, with imaginary modes and those under 50 cm⁻¹ raised to that, which understates the entropy of what is loosely bound.", "°C": [200, 300, 400], "forward": {"rev-vdW-DF2_zero_point_change_to_the_top_eV": -0.02, "rev-vdW-DF2_prefactor_over_the_top_at_300_°C_per_s": "1.1e+12", "log10_rate_constant_per_s": {"rev-vdW-DF2": [-3.1, -0.4, 1.4], "r²SCAN+rVV10": [-2.9, -0.3, 1.5], "optB88-vdW": [-2.1, 0.4, 2.1], "RPBE": [-4.4, -1.5, 0.5], "range": [2.3, 1.9, 1.6], "range_without_RPBE": [1.0, 0.8, 0.7]}}, "backward": {"rev-vdW-DF2_zero_point_change_to_the_top_eV": -0.03, "rev-vdW-DF2_prefactor_over_the_top_at_300_°C_per_s": "2.5e+11", "log10_rate_constant_per_s": {"rev-vdW-DF2": [7.8, 8.4, 8.9], "r²SCAN+rVV10": [7.2, 7.9, 8.4], "optB88-vdW": [9.6, 9.9, 10.1], "RPBE": [5.3, 6.4, 7.1], "range": [4.3, 3.5, 3.0], "range_without_RPBE": [2.4, 2.0, 1.7]}}}, "in_rev-vdW-DF2": {"apart": {"Ru(tmm)(CO)2*": "Ru to 4 Al and 1 Ru; C to 1 Al (×3)", "Ru(tmm)(CO)*": "Ru to 4 Al and 1 Ru; C to 1 Al (×2)", "CO*": "C to 1 Al"}, "along_the_path": {"before": {"eV_against_the_top_on_the_structures_mesh": -0.14, "parting_Ru1–C12_Å": 2.12, "bonded": "Ru to 2 Al; C to 1 Al (×4); O to 1 Al"}, "top": {"eV_against_the_top_on_the_structures_mesh": 0.0, "parting_Ru1–C12_Å": 2.77, "bonded": "Ru to 2 Al; C to 1 Al (×4); O to 1 Al"}, "after": {"eV_against_the_top_on_the_structures_mesh": -0.04, "parting_Ru1–C12_Å": 3.5, "bonded": "Ru to 2 Al; C to 1 Al (×3); O to 1 Al"}}, "at_the_top": {"bonds_to_the_slab_Å": {"Ru1–Al(s)": [2.35, 2.44], "C2–Al(s)": [2.1], "C9–Al(s)": [2.1], "C12–Al(s)": [2.05], "C14–Al(s)": [2.52], "O15–Al(s)": [1.97]}, "own_bonds_Å": {"C2–C5": 1.46, "Ru1–C6": 2.16, "C5–C6": 1.43, "C5–C9": 1.45, "C12–O13": 1.16, "Ru1–C14": 1.79, "C14–O15": 1.24}, "bader_charge_e": -3.08, "bader_charges_e": {"Ru1": -0.52, "C2": -0.54, "C5": -0.01, "C6": -0.2, "C9": -0.54, "C12": 0.58, "O13": -1.1, "C14": 0.56, "O15": -1.33}, "work_function_eV": {"clean": 3.36, "with_it": 4.21}, "largest_move_of_a_slab_atom_Å": 0.27, "wavenumbers_cm-1": "69i 55 75 112 131 138 146 163 166 238 274 320 330 334 348 377 402 427 465 467 590 604 657 668 685 800 862 873 980 1006 1015 1045 1294 1300 1403 1423 1427 1544 1893 2946 2950 2957 3014 3015 3047", "structure_Å": "Ru1 0.00 0.00 1.75; C2 0.82 3.54 2.35; H3 -0.15 3.65 2.86; H4 1.44 4.44 2.49; C5 1.53 2.32 2.70; C6 0.84 1.22 3.32; H7 1.48 0.53 3.88; H8 -0.08 1.49 3.86; C9 2.93 2.19 2.33; H10 3.49 3.12 2.46; H11 3.44 1.35 2.83; C12 -2.64 -0.77 2.08; O13 -2.92 -0.47 3.17; C14 -0.12 -1.72 2.23; O15 -0.22 -2.94 2.07; Al(s) 1.49 -0.66 0.06; Al(s) -1.26 1.14 0.00; Al(s) 0.52 3.54 0.27; Al(s) 3.01 1.91 0.25; Al(s) -2.76 -1.35 0.13; Al(s) -0.28 -3.08 0.11"}}, "doubts": ["Some of these results are doubtful; see the notes after them."], "notes_on_the_results": {"doubts": ["Ru(tmm)(CO)2* is 0.11 eV higher in rev-vdW-DF2 in the lowest pose found with no bond past the usual limit."]}, "run_times": ["a search for a fragment's poses with the learned potential PET-MAD (99 atoms): 684 s on 16 vCPUs (AMD EPYC).", "a search for a step's saddles with the learned potential PET-MAD, 2 runs (99 atoms): 2,047 to 3,272 s each on 16 vCPUs (AMD EPYC, Intel Xeon).", "rev-vdW-DF2 search for a saddle and its ends in our DFT code, with the learned potential PET-MAD choosing the steps, 3 runs (99 atoms): 364 to 4,595 s each on 16 vCPUs (AMD EPYC, Intel Xeon).", "rev-vdW-DF2 relaxation of a slab in our DFT code (84 atoms): 28 s on 16 vCPUs (AMD EPYC).", "rev-vdW-DF2 single point on a slab in our DFT code, with a search for lower electronic states, 3 runs (84 to 99 atoms): 19 to 301 s each on 16 vCPUs (AMD EPYC).", "r²SCAN+rVV10 single point on a slab in our DFT code, with a search for lower electronic states, 2 runs (84 to 99 atoms): 89 to 157 s each on 16 vCPUs (AMD EPYC).", "optB88-vdW single point on a slab in our DFT code, with a search for lower electronic states, 2 runs (84 to 99 atoms): 42 to 44 s each on 16 vCPUs (AMD EPYC).", "RPBE single point on a slab in our DFT code, with a search for lower electronic states, 2 runs (84 to 99 atoms): 21 to 46 s each on 16 vCPUs (AMD EPYC).", "searches for saddles and their ends with a learned potential, and not DFT (99 atoms): 57 s on one shared H100.", "rev-vdW-DF2 force constants of an adsorbate by finite differences in our DFT code, 3 runs (99 atoms): 499 to 541 s each on 16 vCPUs (AMD EPYC)."]}